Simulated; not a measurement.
{"step": "CH3NHCH2* → CH3NHCH* + H*", "face": "Mo(110)", "about": "Part of a network of reactions for the thermal atomic layer deposition of Mo on itself. The slab was cut from the crystal at rev-vdW-DF2's lattice (a = 3.149 Å), and is 6.7 Å thick, with its lowest 50% of atoms held. In rev-vdW-DF2's tests of this slab with Cl, CO and an adatom, a finer k-mesh than the energies' moved an energy of adsorption by up to 0.03 eV (1.5%), a wider cell (where the site was the same) by 0.02 eV (0.8%), and more held layers by 0.02 eV (0.9%), where the percentages are of those energies' mean size. ", "method": "Plane-wave PAW DFT in our DFT code. rev-vdW-DF2 made the structures and vibrations, from starts that learned potentials proposed, and r²SCAN+rVV10, optB88-vdW and RPBE are single points on those structures. optB88-vdW is close kin to rev-vdW-DF2, so their agreement shows little, and RPBE has no dispersion, so it binds large fragments too weakly. A star marks what is adsorbed. Each fragment is alone in its cell on a clean face, where a film that grows is crowded and rough. Energies are electronic, with no zero-point energy unless they say so. The slab is Mo64, with its lowest 32 atoms held, in a cell of 1.12 nm² by 25 Å, with a dipole correction. Its k-mesh is 2×2 shifted for structures and 3×3 for energies, which are extrapolated from a Gaussian smearing of 0.2 eV. Each energy had a search for lower electronic states. rev-vdW-DF2's also tested for a magnet, and the other methods have spin only where it found one. Wavenumbers are with the slab held still, so by the reduced mass the stretch of a bond to one of its atoms is too low, by up to about half where that atom is much the lighter. Reactants and products are each at their lowest found, and apart, from runs that aren't among those timed here. Atoms count as bonded within 1.22 times the sum of their covalent radii plus 0.1 Å, and hollows of different stacking aren't told apart.", "search": "The learned potential PET-MAD began 18 scans and 40 guesses with the bonds half made, and refined the lowest, which it also tried at 24 other places. Another learned potential climbed from 32 copies of the lowest tops. DFT tried 4 of the lowest paths, and a lower one may exist. Moves between sites and conformers are taken to be faster than the step. One calculator jumped between all these structures, which is the likely cause of any warning on its trajectory's energy.", "known_errors": ["Against 15 barriers of small molecules on Ru, Rh, Ir and NiAl, derived from measurements (three are those of functionals that match molecular beams, one of them RPBE), the mean absolute error was 0.41 eV (46% of the mean size) in rev-vdW-DF2, 0.50 (55%) in r²SCAN+rVV10, 0.35 (39%) in optB88-vdW and 0.16 (18%) in RPBE. On average rev-vdW-DF2 put the 7 from the gas 0.56 eV (77%) too low, the 5 splittings on the surface 0.29 eV (31%) too low and the 3 recombinations 0.28 eV (22%) too high. In rev-vdW-DF2, 29 differences between them of over 0.2 eV (0.87 on average) were 58% off, and 86% had the right sign. So rev-vdW-DF2 missed our pass mark (0.2 eV and 25%, with differences under 50% off and 85% right in sign). RPBE met it. Trends between faces are barely tested. No measured case had a halogen, a precursor or a large ligand, or was on Mo or a silicide.", "A random 162 steps were searched again on PET-MAD alone, about three times as hard and from another seed. In rev-vdW-DF2 its top was over 0.1 eV lower (about 14% of a typical barrier) in 24, and that much higher in 11. Only 10 of the lower ones were converged saddles that lead to the products, and those were at most 0.5 eV lower.", "As a test of the program alone, VASP made r²SCAN+rVV10 single points on the same structures for 1099 steps of smaller fragments without spin. Its barriers differed from our DFT code's by a mean 0.004 eV (0.6% of their mean size), and by at most 0.03."], "outcome": "The top is a saddle that was converged on DFT's forces, with a negative curvature along its mode. DFT relaxations from its two sides gave the structures before and after it. Those could stop at 0.05 eV/Å, so either may be a shelf and no true minimum.", "top_above_the_reactants_eV": {"rev-vdW-DF2": 0.53, "r²SCAN+rVV10": 0.56, "optB88-vdW": 0.6, "RPBE": 0.58, "range": "0.07 eV, 12% of their mean size (0.07 eV without RPBE)"}, "reaction_energy_eV": {"rev-vdW-DF2": -0.38, "r²SCAN+rVV10": -0.43, "optB88-vdW": -0.33, "RPBE": -0.33, "range": "0.10 eV, 27% of their mean size (0.10 eV without RPBE)", "signs": "agree"}, "rates": {"about": "By transition-state theory, at kT/h over the highest in free energy of the top and the two sides, with no tunnelling, diffusion or count of equivalent paths. Where two fragments meet, a constant is per site, and is to be multiplied by both coverages. The adsorbate's atoms vibrate harmonically on a rigid slab, with imaginary modes and those under 50 cm⁻¹ raised to that, which understates the entropy of what is loosely bound.", "°C": [200, 300, 400], "forward": {"rev-vdW-DF2_zero_point_change_to_the_top_eV": -0.16, "rev-vdW-DF2_prefactor_over_the_top_at_300_°C_per_s": "5.5e+12", "log10_rate_constant_per_s": {"rev-vdW-DF2": [8.7, 9.5, 10.0], "r²SCAN+rVV10": [8.5, 9.3, 9.8], "optB88-vdW": [8.0, 8.9, 9.5], "RPBE": [8.2, 9.1, 9.7], "range": [0.7, 0.6, 0.5], "range_without_RPBE": [0.7, 0.6, 0.5]}}, "backward": {"rev-vdW-DF2_zero_point_change_to_the_top_eV": -0.03, "rev-vdW-DF2_prefactor_over_the_top_at_300_°C_per_s": "1.1e+13", "log10_rate_constant_per_s": {"rev-vdW-DF2": [3.5, 5.2, 6.4], "r²SCAN+rVV10": [2.8, 4.6, 5.9], "optB88-vdW": [3.3, 5.1, 6.3], "RPBE": [3.5, 5.2, 6.4], "range": [0.7, 0.6, 0.5], "range_without_RPBE": [0.7, 0.6, 0.5]}}}, "in_rev-vdW-DF2": {"apart": {"CH3NHCH2*": "C to 2 Mo; N to 1 Mo", "CH3NHCH*": "C to 3 Mo; H to 1 Mo; N to 1 Mo", "H*": "H to 3 Mo"}, "along_the_path": {"before": {"eV_against_the_top_on_the_structures_mesh": -0.52, "parting_C1–H2_Å": 1.11, "bonded": "C to 3 Mo; N to 1 Mo"}, "top": {"eV_against_the_top_on_the_structures_mesh": 0.0, "parting_C1–H2_Å": 1.62, "bonded": "C to 3 Mo; H to 1 Mo (×2); N to 1 Mo"}, "after": {"eV_against_the_top_on_the_structures_mesh": -0.92, "parting_C1–H2_Å": 3.16, "bonded": "C to 3 Mo; H to 3 Mo; H to 1 Mo; N to 1 Mo"}}, "at_the_top": {"bonds_to_the_slab_Å": {"C1–Mo(s)": [2.16, 2.25, 2.31], "H2–Mo(s)": [1.81], "H3–Mo(s)": [2.13], "N4–Mo(s)": [2.23]}, "own_bonds_Å": {"C1–H3": 1.14, "C1–N4": 1.45, "N4–H5": 1.03, "N4–C6": 1.47, "C6–H7": 1.1, "C6–H8": 1.1, "C6–H9": 1.1}, "bader_charge_e": -0.67, "bader_charges_e": {"C1": -0.24, "H2": -0.17, "H3": 0.0, "N4": -1.03, "H5": 0.38, "C6": 0.31, "H7": 0.03, "H8": 0.04, "H9": 0.02}, "work_function_eV": {"clean": 4.84, "with_it": 4.05}, "d_band_centre_of_the_bonded_atoms_when_clean_eV": -0.21, "largest_move_of_a_slab_atom_Å": 0.13, "wavenumbers_cm-1": "939i 88 126 190 231 277 345 381 486 544 760 821 935 1073 1100 1123 1224 1363 1392 1426 1436 1590 2500 2920 2994 3036 3321", "structure_Å": "C1 0.00 0.00 1.53; H2 -1.36 0.82 1.83; H3 -0.25 -0.98 2.06; N4 1.01 0.73 2.26; H5 0.66 1.63 2.59; C6 1.77 0.02 3.31; H7 2.16 -0.92 2.90; H8 2.62 0.65 3.61; H9 1.13 -0.19 4.18; Mo(s) -1.24 0.94 0.03; Mo(s) -0.18 -1.69 0.05; Mo(s) 1.62 0.84 0.12"}}, "run_times": ["a search for a fragment's poses with the learned potential PET-MAD (73 atoms): 386 s on 16 vCPUs (Intel Xeon).", "a search for a step's saddles with the learned potential PET-MAD (73 atoms): 554 s on 16 vCPUs (Intel Xeon).", "rev-vdW-DF2 search for a saddle and its ends in our DFT code, with the learned potential PET-MAD choosing the steps, 2 runs (73 atoms): 411 to 959 s each on 16 vCPUs (AMD EPYC).", "rev-vdW-DF2 relaxation of a slab in our DFT code (64 atoms): 29 s on 16 vCPUs (AMD EPYC).", "rev-vdW-DF2 single point on a slab in our DFT code, with a search for lower electronic states, 3 runs (64 to 73 atoms): 20 to 335 s each on 16 vCPUs (AMD EPYC).", "r²SCAN+rVV10 single point on a slab in our DFT code, with a search for lower electronic states, 2 runs (64 to 73 atoms): 166 to 240 s each on 16 vCPUs (AMD EPYC, Intel Xeon).", "optB88-vdW single point on a slab in our DFT code, with a search for lower electronic states, 2 runs (64 to 73 atoms): 41 to 54 s each on 16 vCPUs (AMD EPYC).", "RPBE single point on a slab in our DFT code, with a search for lower electronic states, 2 runs (64 to 73 atoms): 39 to 45 s each on 16 vCPUs (AMD EPYC).", "searches for saddles and their ends with a learned potential, and not DFT (73 atoms): 16 s on one shared H100.", "rev-vdW-DF2 force constants of an adsorbate by finite differences in our DFT code, 2 runs (73 atoms): 421 to 737 s each on 16 vCPUs (AMD EPYC, Intel Xeon)."]}